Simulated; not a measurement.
{"formula": "Y3CoO6", "space_group": "Cmc2_1", "property": "surface energy and band edges", "of": {"face": "(1 1 0)", "termination": "O, with Y at 0.33 Å beneath it as cut"}, "method": {"name": "r²SCAN+U (U = 2.3 eV on Co) on a slab, with HSE06 for the band edges that are marked so", "program": "dft", "known_error": "Magnets with a gap are untested, and on ten faces of other crystals ionisation energies were on average 0.8 eV too low in r²SCAN and 0.4 eV off in HSE06, and up to 1.7 and 1.1 too low. No slab in those tests had a U."}, "notes": ["The slab was started in the crystal's magnetic order, and no other was tried at the face.", "The band edges are the crystal's own, and leave out the face's states in the gap.", "The moments are sizes, for each element's outermost atoms, however deep those lie. Each is within a sphere whose radius is about 0.4 of its atom's shortest bond, so a change in that bond at the face changes the value by that alone.", "The cut breaks 20.9 Y–O (2.33 to 2.63 Å) bonds per nm², for the two new faces together.", "In the slab's middle, the orbitals that have a U started from the crystal's own filling. Near its faces they went on from a thinner slab's, which had started from that too. The free atoms were slightly shaken. The outer ions' other fillings weren't searched, and one may lie lower.", "The slab is bare and stoichiometric. A learned potential (PET-OMat) chose its cut and starting positions, from which r²SCAN+U relaxed it, with its middle held. A reconstruction may have been missed.", "The remaining notes are on the crystal's structure and ground state.", "In our tests on oxides, the gap in r²SCAN with a U missed measured ones by 0.5 eV on average, and was about as often too wide as too narrow.", "r²SCAN+U can choose the wrong magnetic order, or give one to a crystal that really has none."], "caution": "Some of these results are doubtful; see the notes after them.", "values": {"surface_energy_J_per_m2": 1.08, "ionisation_energy_eV": 5.28, "electron_affinity_eV": 3.29, "ionisation_energy_hse06_eV": 5.97, "electron_affinity_hse06_eV": 2.67, "gap_at_face_eV": 1.84, "filled_surface_states_above_valence_top_eV": 0.15, "tensile_surface_stress_averaged_over_directions_N_per_m": 0.2, "outer_atoms_move_out_from_slab_middle_A": {"O": -0.18}, "moment_within_spheres_of_topmost_atoms_μB": {"Co": 2.78}, "their_moment_within_spheres_in_the_crystal_μB": {"Co": 2.79}}, "structure": {"cell": {"a": 8.851, "b": 11.069, "c": 5.413}, "sites": [["Y", "4a", 0, 0.1025, 0], ["Y", "8b", 0.1964, 0.3918, 0.0504], ["Co", "4a", 0, 0.3142, 0.579], ["O", "4a", 0, 0.2841, 0.2483], ["O", "4a", 0, 0.4589, 0.7486], ["O", "8b", 0.1567, 0.2368, 0.766], ["O", "8b", 0.1606, 0.017, 0.2767]], "relaxed_in": "r²SCAN+U (U = 2.3 eV on Co)", "starting_structure": "a calculated one from the Alexandria database", "slab": {"atoms": 60, "thickness_A": 20.7, "surface_cell": {"a": 5.41, "b": 7.09, "gamma": 90.0}}}, "ground_state": {"method": "r²SCAN+U", "program": "dft", "energy_above_hull_meV_per_atom": 33, "magnetic_order": "ferromagnetic"}, "notes_on_the_results": {"notes": ["Those differ slightly, which adds to the error of any difference between the runs, and can by itself fail a check.", "In HSE06 the crystal and the slab may have their open shells in different states, so its band edges are less sure."]}, "run_times": {"this_property": ["The learned potential PET-OMat, first guess at the structure, which DFT may not use (20 atoms): 10 s on 4 vCPUs (AMD EPYC).", "The learned potential PET-OMat, screening and relaxations of candidate slabs, 5 runs: from 77 s (at most 96 atoms, 1 face) to 5.9 min (at most 96 atoms, 11 faces) on 16 vCPUs (AMD EPYC), summing to 18 min.", "r²SCAN+U relaxation in a fixed cell, 10 runs (spin-polarised): from 41 s (20 atoms, 48 k-points, 5 steps) to 16 min (100 atoms, 6 k-points, cell with vacuum, 9 steps) on 16 vCPUs, summing to 34 min.", "r²SCAN+U single point, 4 runs (20 atoms, spin-polarised): from 41 s (48 k-points) to 77 s (54 k-points) on 4 vCPUs (Intel Xeon), summing to 3.9 min.", "r²SCAN+U single point, 11 runs (spin-polarised): from 28 s (40 atoms, 6 k-points, cell with vacuum) to 9.2 min (20 atoms, 920 k-points) on 16 vCPUs (Intel Xeon), summing to 24 min.", "r²SCAN+U single point (120 atoms, 40 k-points, spin-polarised, cell with vacuum): 29 min on 32 vCPUs (Intel Xeon).", "r²SCAN+U single point with band energies, 3 runs (spin-polarised, cell with vacuum): from 6.9 min to 7.5 min (both of those: 60 atoms, 12 k-points, bands at 29 k-points) on 16 vCPUs (Intel Xeon), summing to 22 min.", "r²SCAN+U single point with band energies (20 atoms, 36 k-points, bands at 1 k-point, spin-polarised): 34 s on 4 vCPUs (Intel Xeon).", "HSE06 single point with band energies (20 atoms, 36 k-points, bands at 2 k-points, spin-polarised): 99 s on 16 vCPUs (Intel Xeon).", "HSE06 single point, 2 runs (40 atoms, 6 k-points, spin-polarised, cell with vacuum): 73 to 94 min each on 16 vCPUs (Intel Xeon).", "r²SCAN+U single point (120 atoms, 6 k-points, spin-polarised, cell with vacuum): 32 min on 32 vCPUs (Intel Xeon).", "HSE06 single point, unfinished (60 atoms, 6 k-points, spin-polarised, cell with vacuum): 20 h on 16 vCPUs (Intel Xeon).", "Together these used 424 vCPU-hours.", "These runs were for 5 cuts of its faces together."]}}